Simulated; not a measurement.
{"formula": "KCaCrCl6", "space_group": "P-31c", "property": "band gap", "method": {"name": "HSE06, without phonons or spin–orbit coupling", "program": "dft", "known_error": "In our tests on 44 magnetic insulators of 3d metals, HSE06 missed the measured gap, mostly an edge of absorption, by 0.7 eV on average, and was usually too wide."}, "notes": ["The least direct gap is taken within one spin.", "HSE06's band edges were sought on its k-mesh, at points where the ground state's bands lie at or near their edges, and where its own levels pointed to a narrower gap. So a place that symmetry doesn't fix is usually taken from those bands, and is only rough.", "Excitations within a partly filled d shell can absorb light far below this gap.", "Coordinates of k are in the reciprocal axes of the conventional cell.", "The remaining notes are on the crystal's structure and ground state.", "r²SCAN+U+rVV10 can choose the wrong magnetic order, or give one to a crystal that really has none."], "caution": "The crystal's structure or ground state is in some doubt; see the notes after the results.", "values": {"band_gap_eV": 4.3, "gap_type": "indirect, but nearly direct", "valence_top_at": "near k = (0.59, −0.27, 0.44)", "conduction_bottom_at": "M", "least_direct_gap_eV": 4.31, "least_direct_gap_at": "near k = (0.59, −0.27, 0.44)", "sizes_of_the_largest_moments_within_atomic_spheres_μB": {"Cr": 2.77}}, "structure": {"cell": {"a": 6.688, "c": 12.854}, "sites": [["K", "2b", 0, 0, 0], ["Ca", "2c", "1/3", "2/3", 0.25], ["Cr", "2d", "2/3", "1/3", 0.25], ["Cl", "12i", 0.0398, 0.3871, 0.642]], "relaxed_in": "r²SCAN+U+rVV10 (U = 1 eV on Cr)", "starting_structure": "a calculated one from the Alexandria database"}, "ground_state": {"method": "r²SCAN+U+rVV10", "program": "dft", "energy_above_hull_meV_per_atom": 28, "band_gap_eV": 3.05, "magnetic_order": "ferromagnetic", "kind_of_order_is_decided_in_this_method": false}, "notes_on_the_results": {"notes": ["Both edges belong to the majority spin.", "The remaining notes are on the crystal's structure and ground state.", "The magnetic order is undecided, since the lowest states are too close to rank with confidence."]}, "run_times": {"this_property": ["HSE06 single point with band energies (18 atoms, 12 k-points, bands at 3 k-points, spin-polarised): 64 s on 16 vCPUs (Intel Xeon)."]}}